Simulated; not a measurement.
{"material": "LaRhIn5", "space_group": "P4/mmm (123)", "method": "Plane-wave PAW DFT in our DFT code, on a perfect, fully ordered crystal, which may really be disordered, or stable only at another pressure or temperature. The main method, r²SCAN, relaxed it at 0 K within its space group, and searched its primitive cell for a lower electronic or magnetic state. Its Fermi surface is in r²SCAN, PBEsol, LAK (the meta-GGA of Lebeda, Aschebrock and Kümmel), HSE06 and r²SCAN with spin–orbit coupling, all from that structure and any moments, with no further search. Spin–orbit coupling is left out unless it's named. The interpolated bands were cut into sheets at a row of energies, for a thermal mean at 295 K, and Chambers's formula was summed over the electrons' semiclassical orbits on them, without magnetic breakdown. Except in any section on phonons, the scattering isn't calculated. Every state is assumed to have either the same mean free path λ or the same relaxation time, whose size then cancels from the weak-field Hall coefficient.", "definitions": "The Hall tensor R is that of E = (R B) × J, and is negative for electrons. Its mean is a third of its trace. The Hall density is 1/|eR|, from that mean, and counts the carriers only for a single round pocket. ρλ is the resistivity times an equal path, and its mean is that of the mean conductivity. The Hall mobility is the size of the mean R over the mean resistivity, so in an anisotropic metal it mixes directions. It's left out where the anisotropy is extreme, or puts it above the mobility for every choice of axes. The ballistic conductance is per area of the named plane. x lies along a, y in the plane of a and b, and z at right angles to both.", "tests": "Our tests, as shares of a Hall tensor's largest component (or of 0.5e-10 m³/C, if that is more), for assumed scattering: in the main method, finer meshes and sheets moved about 4,000 metals' tensors at 0 K by a median 0.3%, about one in 100 by over 10%, and the worst by 56%. Our own sum over the triangles stands in for the orbits where the usual sheets failed, where ρλ differs over tenfold between directions, or where the tensors at 0 and 295 K lie very far apart. In PBEsol, VASP with BoltzTraP2 repeated 131 cells of up to 8 atoms within a median 2.5% for equal paths and 5% for equal times, though a tenth were over about 20% off, and the worst 73%. The finer settings moved the mean transverse magnetoresistance at 100 T nm by a median 0.3% of itself and up to 20%, where it's over 0.001%. HSE06's k-mesh is twice as coarse as the others', and neither it nor the phonons' meshes were tested.", "lab_check": "Our Hall coefficients missed their lab check, which was fixed beforehand for equal paths. In 15 nonmagnetic compounds at room temperature, two of them silicides and none an aluminide, the main method's differed from the measured ones by a median 59%, with one sign wrong, and 5 of 14 elements' signs were wrong too. For equal times the compounds' differed by 57%, with no sign wrong. With the phonons' own scattering they differed by 39%, with no sign wrong, in the 14 that gave a value. Most of the measurements are of films or were read off figures, and three doubtful ones were left out. Other studies of three of our worst misses, which we looked for only afterwards, differ from those used by up to tenfold and lie nearer to ours, so these figures may overstate our errors up to twofold.", "doubts": ["Some of these results are doubtful; see the notes after them."], "with_the_phonons'_scattering": "Its phonons weren't calculated, so its stability is unchecked too.", "Hall_coefficient_at_295_K_for_assumed_scattering_1e-10_m3_C": {"r²SCAN": {"equal_mean_free_paths": {"field along a": 1.7, "field along c": -5.03, "mean": -0.547}, "equal_relaxation_times": {"field along a": 1.36, "field along c": -3.82, "mean": -0.367}}, "PBEsol": {"equal_mean_free_paths": {"field along a": 1.04, "field along c": -4.64, "mean": -0.851}, "equal_relaxation_times": {"field along a": 0.854, "field along c": -3.7, "mean": -0.664}}, "LAK": {"equal_mean_free_paths": {"field along a": 4.95, "field along c": -2.68, "mean": 2.41}, "equal_relaxation_times": {"field along a": 2.62, "field along c": -3.15, "mean": 0.695}}, "HSE06": {"equal_mean_free_paths": {"field along a": 4.01, "field along c": -3.1, "mean": 1.64}, "equal_relaxation_times": {"field along a": 2.54, "field along c": -3.08, "mean": 0.665}}, "r²SCAN with spin–orbit coupling": {"equal_mean_free_paths": {"field along a": 2.7, "field along c": -4.68, "mean": 0.24}, "equal_relaxation_times": {"field along a": 1.93, "field along c": -3.88, "mean": -0.007}}}, "its_mean_for_equal_paths": {"sign": "The methods disagree on its sign.", "range_across_methods_1e-10_m3_C": 3.26, "as_percent_of_their_mean_size": 290.0}, "from_that_mean": {"r²SCAN": {"sign": "as of electrons", "Hall_density_1e22_per_cm3": 11.4, "Hall_density_per_atom": 2.76, "Hall_mobility_for_each_nm_of_path_cm2_V_s": 0.299}, "PBEsol": {"sign": "as of electrons", "Hall_density_1e22_per_cm3": 7.33, "Hall_density_per_atom": 1.77, "Hall_mobility_for_each_nm_of_path_cm2_V_s": 0.49}, "LAK": {"sign": "as of holes", "Hall_density_1e22_per_cm3": 2.59, "Hall_density_per_atom": 0.627, "Hall_mobility_for_each_nm_of_path_cm2_V_s": 1.22}, "HSE06": {"sign": "as of holes", "Hall_density_1e22_per_cm3": 3.8, "Hall_density_per_atom": 0.918, "Hall_mobility_for_each_nm_of_path_cm2_V_s": 0.856}}, "by_band_in_r²SCAN_for_equal_paths": {"about": "The bands near the Fermi level, upwards in energy, but for those with next to no part. Two that a screw axis sticks together on a face of the zone count as one.", "bands": [{"percent_of_the_conductivity": 35.6, "part_of_the_mean_Hall_coefficient_1e-10_m3_C": 5.36}, {"percent_of_the_conductivity": 41.7, "part_of_the_mean_Hall_coefficient_1e-10_m3_C": -5.14}, {"percent_of_the_conductivity": 22.7, "part_of_the_mean_Hall_coefficient_1e-10_m3_C": -0.77}]}, "magnetoresistance": {"about": "The rise of the resistivity in a field, in % and to no finer than 0.001, for equal paths. It depends only on the field times the path. A mean is over fields and currents along x, y and z. These values have no lab check.", "transverse_mean": {"r²SCAN": {"100 T nm": 2.6, "1000 T nm": 45.0}, "PBEsol": {"100 T nm": 2.4, "1000 T nm": 48.0}, "LAK": {"100 T nm": 1.9, "1000 T nm": 39.0}, "HSE06": {"100 T nm": 1.9, "1000 T nm": 39.0}, "r²SCAN with spin–orbit coupling": {"100 T nm": 2.3, "1000 T nm": 44.0}}, "longitudinal_mean": {"r²SCAN": {"100 T nm": 0.88, "1000 T nm": 12.0}, "PBEsol": {"100 T nm": 0.82, "1000 T nm": 13.0}, "LAK": {"100 T nm": 0.68, "1000 T nm": 10.0}, "HSE06": {"100 T nm": 0.62, "1000 T nm": 10.0}, "r²SCAN with spin–orbit coupling": {"100 T nm": 0.71, "1000 T nm": 11.0}}, "in_r²SCAN_at_100_T_nm": {"field along x": {"current along x": 0.66, "current along y": 2.3, "current along z": 4.1}, "field along y": {"current along x": 2.3, "current along y": 0.66, "current along z": 4.1}, "field along z": {"current along x": 1.4, "current along y": 1.4, "current along z": 1.3}}}, "Fermi_surface": {"r²SCAN": {"rho_lambda_1e-16_ohm_m2": {"along a": 16.3, "along c": 24.2, "mean": 18.3}, "mean_speed_1e5_m_s": 8.46, "ballistic_conductance_1e15_S_m2": {"(001)": 0.342, "(100)": 0.421, "(110)": 0.454, "(101)": 0.411, "(111)": 0.435}}, "PBEsol": {"rho_lambda_1e-16_ohm_m2": {"along a": 15.7, "along c": 22.1, "mean": 17.4}, "mean_speed_1e5_m_s": 7.86, "ballistic_conductance_1e15_S_m2": {"(001)": 0.369, "(100)": 0.443, "(110)": 0.474, "(101)": 0.432, "(111)": 0.455}}, "LAK": {"rho_lambda_1e-16_ohm_m2": {"along a": 17.4, "along c": 27.1, "mean": 19.8}, "mean_speed_1e5_m_s": 8.8, "ballistic_conductance_1e15_S_m2": {"(001)": 0.308, "(100)": 0.39, "(110)": 0.424, "(101)": 0.383, "(111)": 0.405}}, "HSE06": {"rho_lambda_1e-16_ohm_m2": {"along a": 17.0, "along c": 25.9, "mean": 19.2}, "mean_speed_1e5_m_s": 9.81, "ballistic_conductance_1e15_S_m2": {"(001)": 0.323, "(100)": 0.403, "(110)": 0.435, "(101)": 0.394, "(111)": 0.415}}, "r²SCAN with spin–orbit coupling": {"rho_lambda_1e-16_ohm_m2": {"along a": 16.8, "along c": 25.4, "mean": 18.9}, "mean_speed_1e5_m_s": 8.31, "ballistic_conductance_1e15_S_m2": {"(001)": 0.326, "(100)": 0.409, "(110)": 0.442, "(101)": 0.399, "(111)": 0.422}}}, "at_0_K": {"Hall_coefficient_1e-10_m3_C": {"r²SCAN": {"equal_mean_free_paths": {"field along a": 1.15, "field along c": -5.64, "mean": -1.11}, "equal_relaxation_times": {"field along a": 1.33, "field along c": -3.94, "mean": -0.427}}}, "largest_change_of_a_component_with_finer_meshes_and_sheets_in_r²SCAN": {"equal_mean_free_paths": {"1e-10_m3_C": 0.007, "percent_of_the_largest_component": 0.1}, "equal_relaxation_times": {"1e-10_m3_C": 0.007, "percent_of_the_largest_component": 0.2}}}, "copper_calculated_likewise": {"Hall_coefficient_at_295_K_1e-10_m3_C": {"with_the_phonons'_scattering": {"r²SCAN": -0.399, "PBEsol": -0.389, "RPBE": -0.477}, "equal_mean_free_paths": {"r²SCAN": -0.357, "PBEsol": -0.358, "LAK": -0.35, "HSE06": -0.375}, "equal_relaxation_times": {"r²SCAN": -0.452, "PBEsol": -0.453, "LAK": -0.444, "HSE06": -0.472}}, "transverse_magnetoresistance_at_100_T_nm_percent": {"r²SCAN": 0.027, "PBEsol": 0.027, "LAK": 0.027, "HSE06": 0.028}}, "structure_in_r²SCAN": {"conventional_cell": {"lengths_A": [4.7063, 4.7063, 7.6404], "angles_deg": [90.0, 90.0, 90.0]}, "primitive_vectors_A": [[4.7063, 0.0, 0.0], [0.0, 4.7063, 0.0], [0.0, 0.0, 7.6404]], "fractional_sites": [["La", 0.0, 0.0, 0.0], ["Rh", 0.0, 0.0, 0.5], ["In", 0.5, 0.5, 0.0], ["In", 0.0, 0.5, 0.3082], ["In", 0.5, 0.0, 0.3082], ["In", 0.0, 0.5, 0.6918], ["In", 0.5, 0.0, 0.6918]]}, "notes_on_the_results": {"doubts": ["In r²SCAN its bands' parts of the mean Hall coefficient for equal paths nearly cancel, so unequal scattering could change even its sign."]}, "run_times": ["r²SCAN relaxation of the crystal, with a search for lower electronic states, in our DFT code (7 atoms): 70 s on 32 vCPUs (AMD EPYC).", "r²SCAN Fermi sheets at 295 K, with their orbits in a magnetic field, in our DFT code (7 atoms): 354 s on 16 vCPUs (Intel Xeon).", "r²SCAN Fermi sheets at 0 K, with their orbits in a magnetic field, in our DFT code, 2 runs (7 atoms): 17 to 139 s each on 16 vCPUs (AMD EPYC, Intel Xeon).", "PBEsol Fermi sheets at 295 K, with their orbits in a magnetic field, in our DFT code (7 atoms): 293 s on 16 vCPUs (Intel Xeon).", "LAK Fermi sheets at 295 K, with their orbits in a magnetic field, in our DFT code (7 atoms): 96 s on 16 vCPUs (Intel Xeon).", "HSE06 Fermi sheets at 295 K, with their orbits in a magnetic field, in our DFT code (7 atoms): 125 s on 16 vCPUs (AMD EPYC).", "r²SCAN with spin–orbit coupling Fermi sheets at 295 K, with their orbits in a magnetic field, in our DFT code (7 atoms): 154 s on 16 vCPUs (Intel Xeon)."]}